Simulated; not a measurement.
{"formula": "Ag3GeS4", "space_group": "I-42m", "property": "orbital make-up of the electronic states", "method": {"name": "r²SCAN, with Löwdin's projections of the states", "program": "our DFT code", "known_error": "In our tests on 61 crystals, our DFT code and VASP agreed within 0.05 eV on a centre and 1 point on a share nine times in ten, but another choice of orbitals often changes a share by 10 to 60% of itself, and typically moves a centre by 0.1 eV, or by 0.3 for an early metal's d and 0.7 for a metal's p."}, "notes": ["Our DFT code projects the states on free atoms' orbitals, made orthogonal by Löwdin's method, and our own script averages over energy, so counts and shares are approximate.", "A shell's centre is the mean energy of the middle 80% of its filled states, over all its element's atoms, and its marks are the means around their 10% and 90% points. Its count includes its share of the bonds, so a formally empty shell has one too.", "Energies are from the Fermi level, and states are counted down to −12 eV, or −17 for Ge 4s, Ge 4p and S 3p. A shell may have gaps between its marks, so its centre is a mean and needn't be a level. Weight in a distant band can pull a mark far out, and the centre too.", "Densities of states are of both spins, and are converged to about 5%, except beside narrow peaks and in dips. Those at the Fermi level are averaged over about 0.1 eV, so beside a steep edge they take in its tail.", "The rest of the states lies in shells that aren't named, such as most elements' outer s, or in no orbital, as between the atoms. Most metals' empty p shells aren't projected on, so their neighbours' counts and shares take in part of that weight."], "structure": {"cell": {"a": 5.663, "c": 11.154}, "sites": [["Ag", "2a", 0, 0, 0], ["Ag", "4d", 0, 0.5, 0.25], ["Ge", "2b", 0, 0, 0.5], ["S", "8i", 0.2275, 0.2275, 0.3843]], "relaxed_in": "r²SCAN", "starting_structure": "a calculated one from the Open Quantum Materials Database"}, "values": {"filled_shells": {"Ag 4d": {"electrons_per_atom": 9.7, "centre_eV": -3.35, "lower_mark_eV": -4.6, "upper_mark_eV": -1.4}, "Ge 4s": {"electrons_per_atom": 1.2, "centre_eV": -10.39, "lower_mark_eV": -14.4, "upper_mark_eV": -6.3}, "Ge 4p": {"electrons_per_atom": 2.2, "centre_eV": null, "lower_mark_eV": null, "upper_mark_eV": -2.0}, "S 3p": {"electrons_per_atom": 4.7, "centre_eV": -3.06, "lower_mark_eV": -5.6, "upper_mark_eV": -0.5}}, "states_at_the_fermi_level_per_eV_per_atom": 0.95, "mean_states_per_eV_per_atom_in_ranges_from_the_fermi_level": {"−1.5 to 0 eV": 0.75, "−0.3 to 0 eV": 0.74, "0 to 0.3 eV": 0.43, "0 to 1.5 eV": 0.085}, "shares_at_the_fermi_level_percent": {"S 3p": 68, "Ag 4d": 29, "Ge 4p": 1, "the rest": 3}, "states_at_the_fermi_level_per_eV_per_atom_of_its_element": {"Ag 4d": 0.72, "Ge 4s": 0.008, "Ge 4p": 0.044, "S 3p": 1.29}}, "ground_state": {"method": "r²SCAN", "program": "our DFT code", "energy_above_hull_meV_per_atom": 32, "magnetic_order": "none"}, "notes_on_the_results": {"notes": ["Part of Ge 4p lies far down, among the s bands, which pull its lower mark down to −13.1 eV, and can pull its centre too, which comes out at −6.65 eV, so neither is given as a value.", "Within 1.5 eV of the Fermi level the density of states, per eV and atom and averaged over about 0.1 eV, is highest (1.04) at −0.90 eV. It stays above half of that from −2.28 to +0.13 eV, which reaches beyond those 1.5 eV. Unaveraged, it is under 0.002, as in a gap or a very light band, from about +0.28 to +1.68 eV."]}, "run_times": {"this_property": ["Our DFT code, r²SCAN single point with density of states (8 atoms, 7×7×7 k-mesh, 13×13×13 k-mesh for the density of states): 22 s on 16 vCPUs (AMD EPYC)."]}}